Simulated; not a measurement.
{"formula": "CaWF5", "space_group": "C2/c", "property": "magnetic ground state among collinear orders", "method": {"name": "r²SCAN+U (U = 3 eV on W)", "program": "dft", "known_error": "On oxides and halides with a U in our tests, it told rightly whether a magnet has a net moment or is an antiferromagnet in 158 of 184, missed measured ordered moments by 0.3 μB on average, and gave an order to 10 of 11 that really have none. Its competing phases and elements may have used any of our builds. Put on one zero, their energies agreed within 0.13 meV per atom in nine of ten, but about one magnetic run in fifty ended in another state."}, "notes": ["The moments are spins alone, and a site's is that within a sphere whose radius is about 0.4 of its atom's shortest bond. That holds only a third to three quarters of a 4d or 5d ion's spin.", "A label such as F3 counts that element's sites, in the structure's order.", "The values with spin–orbit coupling rest on a further run, with no atom moved and the spins started along c. All the others leave it out.", "The gap in r²SCAN+U may be too narrow, but a U on Mo or W can also open a gap in a crystal that is really a metal.", "The magnetic orders were compared without spin–orbit coupling, which is strong on W, and can change which is lowest."], "caution": "Some of these results are doubtful; see the notes after them.", "values": {"magnetic_order": "antiferromagnetic", "kind_of_order_is_decided_in_this_method": true, "net_moment_μB_per_formula_unit": 0.0, "site_moments_μB": {"W": [1.46, -1.46], "F3": [0.04, -0.04]}, "with_spin_orbit": {"sizes_of_spin_moments_μB": {"W": 1.43}}, "without_it_on_the_same_k_points": {"sizes_of_spin_moments_μB": {"W": 1.46}}, "list_of_orders": [{"order": "spins opposed in all of the W–W pairs at 3.89 Å, all at 5.74 Å and none at 5.78 Å", "energy_meV_per_magnetic_atom": -2.1}, {"order": "the ground state's order (spins opposed in all of the W–W pairs at 3.89 Å, none at 5.74 Å and all at 5.78 Å)", "energy_meV_per_magnetic_atom": -2.1}, {"order": "spins opposed in all of the W–W pairs at 3.89 Å, half at 5.74 Å and half at 5.78 Å", "energy_meV_per_magnetic_atom": -2.1}, {"order": "spins opposed in half of the W–W pairs at 3.89 Å, none at 5.74 Å and half at 5.78 Å", "energy_meV_per_magnetic_atom": -1.1}, {"order": "parallel spins", "energy_meV_per_magnetic_atom": 0}]}, "structure": {"cell": {"a": 9.248, "b": 6.797, "c": 7.78, "beta": 113.97}, "sites": [["Ca", "4e", 0, 0.4656, 0.25], ["W", "4a", 0, 0, 0], ["F", "4e", 0, 0.1133, 0.25], ["F", "8f", 0.0087, 0.3036, 0.9701], ["F", "8f", 0.2406, 0.0286, 0.627]], "relaxed_in": "r²SCAN+U (U = 3 eV on W)", "starting_structure": "a calculated one from the Alexandria database"}, "ground_state": {"method": "r²SCAN+U", "program": "dft", "energy_above_hull_meV_per_atom": 49}, "notes_on_the_results": {"notes": ["By their coarse meshes of k-points, the list's energies can be several meV off.", "The lowest calculated mixture of competing phases rests on the fitted energy of W, with which that metal's compounds are usually off by 0.1 eV for each of its atoms, and seldom by over 0.3. Alloys and other metal-rich compounds of W are left out in r²SCAN+U, and one of them might lower the mixture.", "Spins are opposed in all of the W–W pairs at 3.89 Å. The spins form alternating (001) layers, 3.6 Å apart.", "This is the lowest state found from nine collinear starts. The list's distances and energies, per W, are from rougher runs with fewer k-points, on the structure relaxed from parallel spins. With the full k-points, and relaxed only where that promised a gain, this state lies 2.1 meV per W below parallel spins. Relaxing this order promised next to no gain, so its structure is the one to which the parallel start relaxed. In rougher runs, whose k-points may differ, another magnetic order lies only 2.2 meV per W above the one that is given, and has a gap in r²SCAN+U that is about 0.3 eV narrower. The list leaves out further states, from −1.0 up."]}}